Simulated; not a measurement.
{"formula": "MnAu2", "space_group": "Cmcm", "property": "Bader charges", "method": {"name": "r²SCAN, with Bader's analysis of the density", "program": "our DFT code", "known_error": "In our tests on over 100 crystals, our DFT code's and VASP's mean charges of an element differed by 0.01 e in the median, and by about 0.3 e at most, in perchlorates, where our DFT code's match a calculation with all the electrons."}, "notes": ["Sites are numbered by element in the order of the structure's list, and are given only where an element's atoms differ by 0.05 e or more.", "A Bader charge is not an oxidation state: in a salt it's usually smaller, and in an alloy it also counts how the atoms share the space.", "Our own script averages the atoms' charges, and gives any maximum of the density on a bond between two like atoms of a non-metal or metalloid to those atoms.", "Electrons between the atoms, as in an electride, count as an atom's unless the density has a maximum there.", "The values leave out spin–orbit coupling.", "The remaining notes are on the crystal's structure and ground state.", "r²SCAN can give a metal moments that are too large, or that the real one lacks, and can choose the wrong order.", "r²SCAN's large moments on Mn made several metals' volumes over 5% too large in our tests."], "caution": "The crystal's structure or ground state is in some doubt; see the notes after the results.", "values": {"mean_charges_e": {"Mn": 1.02, "Au": -0.51}, "charges_of_unlike_sites_e": {"Au1": -0.64, "Au2": -0.38}, "mean_basin_volumes_Å3": {"Mn": 11.3, "Au": 19.6}}, "structure": {"cell": {"a": 3.779, "b": 12.624, "c": 4.233}, "sites": [["Mn", "4c", 0, 0.0893, 0.25], ["Au", "4c", 0, 0.4253, 0.25], ["Au", "4c", 0, 0.752, 0.25]], "relaxed_in": "r²SCAN", "starting_structure": "a calculated one from the Alexandria database"}, "ground_state": {"method": "r²SCAN", "program": "our DFT code", "energy_above_hull_meV_per_atom": 31, "magnetic_order": "antiferromagnetic"}, "notes_on_the_results": {"notes": ["The remaining notes are on the crystal's structure and ground state.", "The crystal's relaxation moved far from the starting structure.", "The crystal lies 31 meV per atom above another structure of this formula, one from the Materials Project in space group I4/mmm.", "In its magnetic order, a distortion strains the crystal by up to 1.9% and shifts atoms by up to 0.01 Å, which is averaged out in the structure that is given."]}, "run_times": {"this_property": ["Our DFT code, r²SCAN single point with Bader charges (12 atoms, 432 k-points, spin-polarised): 44 s on 16 vCPUs (Intel Xeon)."]}}